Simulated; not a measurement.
{"formula": "Ni3Ir", "space_group": "C2/m", "property": "electric field gradients and quadrupole couplings", "method": {"name": "r²SCAN", "program": "our DFT code", "known_error": "These runs use our DFT code's usual PAW data, as the ground state did."}, "notes": ["The gradients are for atoms at rest. Vzz is the tensor's principal value of largest size. A coupling is the size of eQVzz/h, for the isotope's tabulated quadrupole moment Q (Stone, IAEA, INDC(NDS)-0833, 2021). A site's number counts its element's sites in the structure's order.", "Spin–orbit coupling is left out, which can move the gradients at and beside Ir. In our tests it moved some heavy elements' by next to nothing, and Bi's in Bi₂Se₃ by over half.", "The gradients are those of the magnetic state, whose order, uneven filling of the orbitals or slight distortion can give a site a gradient or an asymmetry that the structure's symmetry forbids. Where it makes a site's atoms differ, the largest is given. An NQR line leaves out the hyperfine field of that order, which would split it.", "The remaining notes are on the crystal's structure and ground state.", "r²SCAN can give a metal moments that are too large, or that the real one lacks, and can choose the wrong order."], "caution": "Some of these results are doubtful; see the notes after them.", "values": {"sites": {"Ni1": {"Vzz_1e21_V_per_m2": -1.77, "asymmetry": 0.88, "isotope": "61Ni", "quadrupole_coupling_size_MHz": 6.92, "highest_NQR_line_MHz": 3.88}, "Ni2": {"Vzz_1e21_V_per_m2": -0.73, "asymmetry": 0.53, "isotope": "61Ni", "quadrupole_coupling_size_MHz": 2.85, "highest_NQR_line_MHz": 1.49}, "Ir": {"Vzz_1e21_V_per_m2": -3.52, "asymmetry": 0.67, "Vzz_axis": "along b (towards a neighbouring Ir)", "isotope": "191Ir", "quadrupole_coupling_size_MHz": 69.5, "highest_NQR_line_MHz": 37.3}}}, "structure": {"cell": {"a": 8.431, "b": 2.576, "c": 4.366, "beta": 100.57}, "sites": [["Ni", "2a", 0, 0, 0], ["Ni", "4i", 0.251, 0, 0.7544], ["Ir", "2d", 0, 0.5, 0.5]], "relaxed_in": "r²SCAN", "starting_structure": "a calculated one from the Alexandria database"}, "ground_state": {"method": "r²SCAN", "program": "our DFT code", "energy_above_hull_meV_per_atom": 20, "magnetic_order": "ferromagnetic"}, "notes_on_the_results": {"notes": ["At Ir, a coarser mesh of k-points changes the gradient by 6%.", "By Löwdin's projections in our DFT code, Ir's d orbitals hold 8.04 electrons, and dxy + dx²−y² − (dxz + dyz)/2 − dz² is +0.15, with z along the axis of Vzz. These counts move charge from anions to cations, so they compare only between sites with like neighbours, and to about 0.03 electron. A positive imbalance makes Vzz more positive, but uneven p orbitals, which aren't counted, often outweigh it.", "The gradient at Ir is less sure than the known error says.", "The gradient at Ni1 and Ni2 is less sure than the known error says. In our repeats of gradients over 0.3 × 10²¹ V/m² that passed our other checks, our DFT code's and VASP's sizes differed by over a quarter at 17 of 48 sites of Ni, against 4% of the sites of most other elements.", "At Ni1 and Ni2, a coarser mesh of k-points may change the gradient by up to a quarter, or by 0.04 × 10²¹ V/m² where it is small.", "Where the asymmetry is near 1, Vzz's sign and axis say little.", "The remaining notes are on the crystal's structure and ground state.", "Another structure of this formula, one from Alexandria in space group Pnma, lies 6 meV per atom below the crystal."]}, "run_times": {"this_property": ["Our DFT code, r²SCAN single point with electric field gradients (4 atoms, 21,296 k-points, spin-polarised): 2.8 min on 16 vCPUs (Intel Xeon).", "Our DFT code, r²SCAN single point with electric field gradients on a coarser k-mesh as a check (4 atoms, 8,192 k-points, spin-polarised): 2.4 min on 16 vCPUs (Intel Xeon).", "Our DFT code, r²SCAN single point (4 atoms, 5,184 k-points, spin-polarised): 69 s on 16 vCPUs (AMD EPYC).", "Together these used 1.7 vCPU-hours."]}}